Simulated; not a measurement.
{"formula": "LiSrP", "space_group": "P6_3/mmc", "property": "orbital make-up of the electronic states", "method": {"name": "r²SCAN, with Löwdin's projections of the states", "program": "our DFT code", "known_error": "In our tests on 61 crystals, our DFT code and VASP agreed within 0.05 eV on a centre and 1 point on a share nine times in ten, but another choice of orbitals often changes a share by 10 to 60% of itself, and typically moves a centre by 0.1 eV, or by 0.3 for an early metal's d and 0.7 for a metal's p."}, "notes": ["Our DFT code projects the states on free atoms' orbitals, made orthogonal by Löwdin's method, and our own script averages over energy, so counts and shares are approximate.", "A shell's centre is the mean energy of the middle 80% of its filled states, over all its element's atoms, and its marks are the means around their 10% and 90% points. Its count includes its share of the bonds, so a formally empty shell has one too.", "Energies are from the valence-band top, and states are counted down to −17 eV. A shell may have gaps between its marks, so its centre is a mean and needn't be a level. Weight in a distant band can pull a mark far out, and the centre too.", "The shares of the highest filled and the lowest empty state are means over any states that are degenerate with them. Those within 0.3 eV can differ, since a flatter band nearby can outweigh that state.", "The rest of the states lies in shells that aren't named, such as most elements' outer s, or in no orbital, as between the atoms. Most metals' empty p shells aren't projected on, so their neighbours' counts and shares take in part of that weight.", "The empty d shell of Sr is projected on for the shares, and not for the counts.", "The d shell of Sr is wide enough to take in part of the neighbours' states, so its weight in the filled states can be too high.", "The remaining notes are on the crystal's structure and ground state.", "The gap in r²SCAN is typically 20 to 30% too narrow, by our tests."], "structure": {"cell": {"a": 4.373, "c": 8.047}, "sites": [["Li", "2c", "1/3", "2/3", 0.25], ["Sr", "2a", 0, 0, 0], ["P", "2d", "1/3", "2/3", 0.75]], "relaxed_in": "r²SCAN", "starting_structure": "a calculated one from the Materials Project"}, "values": {"filled_shells": {"P 3p": {"electrons_per_atom": 5.0, "centre_eV": -1.33, "lower_mark_eV": -2.3, "upper_mark_eV": -0.7}}, "shares_within_0.3_eV_of_the_valence_band_top_percent": {"P 3p": 90, "Sr 4d": 7, "the rest": 3}, "shares_within_0.3_eV_of_the_conduction_band_bottom_percent": {"Sr 4d": 86, "P 3p": 3, "the rest": 11}, "shares_of_the_highest_filled_state_percent": {"P 3p": 97, "the rest": 3}, "shares_of_the_lowest_empty_state_percent": {"Sr 4d": 87, "P 3p": 1, "the rest": 12}}, "ground_state": {"method": "r²SCAN", "program": "our DFT code", "energy_above_hull_meV_per_atom": 0, "magnetic_order": "none"}, "run_times": {"this_property": ["Our DFT code, r²SCAN single point with density of states, 2 runs (6 atoms, 147 k-points, 1,575-point k-mesh for the density of states): 10 s each on 4 vCPUs (AMD EPYC).", "Of these, the runs added for the analysis of the shells (methods run: r²SCAN) used 40 vCPU-seconds.", "Of these, the runs added for the analysis of the band edges (methods run: r²SCAN) used 40 vCPU-seconds.", "A calculation may also rest on runs that weren't added for it."]}}